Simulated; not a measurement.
{"film": "amorphous In–Ga–Zn oxide (In:Ga:Zn = 4:1:1)", "defect": "one added H", "method": "Plane-wave PAW DFT in VASP 6.6.1, with the potentials In_d, Ga_d_GW, Zn, O and H, at 450 eV, in a periodic amorphous cell of about 72 metal atoms, made self-consistent at the one k-point (¼, ¼, ¼). Each run begins with a rough one in PBEsol, which in a charged cell gives a BRMIX warning, as it starts from neutral atoms. Every run is a single point at a structure that r²SCAN relaxed in our DFT code, in a cell that a learned potential had quenched. A defect's structure is a minimum from a search about one site. It needn't be the lowest there, nor its charge the stable one. The cell has one defect for about 100 O, and a uniform background cancels any charge. Its O are matched to the perfect film's by the least movement, which also names any vacant site, and a distance from the defect is from the nearest of that site and its H. r²SCAN and LAK are meta-GGAs, and HSE06 is a screened hybrid. A quadrupole coupling, as NMR sees it, is C_Q = eQV_zz/h, where V_zz is the largest principal value in size of the electric field gradient at the nucleus, with the atoms at rest and no spin. η is that tensor's asymmetry, from 0 to 1, and near 1 the sign of C_Q means little. Q is 2.85783 for ²H, −25.58 for ¹⁷O, 772 for ¹¹⁵In, 107 for ⁷¹Ga and 122 for ⁶⁷Zn, in mb (Pyykkö, Mol. Phys. 116, 1328, 2018), the last good to 8%. The cores are frozen, so their polarisation is left out. The atoms described are any H, any hydroxyl's O, the nearest metal to any H on metal and, where electrons are trapped, the nearby metal or pair of metals whose spheres gain most s electrons in r²SCAN. Beside an H, those must also match the metals that hold the electrons in our DFT code. If that leaves no O or no metal, the most changed one is added, which is that within 4 Å whose 1s level the defect moves most, up or down. In, Ga and Zn count as bonded to O within 2.65, 2.35 and 2.5 Å, and to H within 2.45, 2.2 and 2.25, and H to O within 1.3.", "film's_making": "The film is modelled by 7 cubic, periodic and stoichiometric cells of 174 atoms, with no surface and no hydrogen of their own. A learned potential cooled each from a melt, at 10 K/ps from 1,900 to 700 K, at no pressure. 1 more of this film's cells was dropped for beginning to crystallise. r²SCAN relaxed the cells to zero pressure, though a cube keeps a shear stress of about 1 GPa, and aged them: it put a vacancy (neutral, and +2) or a proton at each O, or a hydride beside each metal atom, relaxed, undid that and relaxed again, and kept any form that was over 0.04 eV lower with no O–O or metal–metal bond. A wider search can still find lower ones. A sputtered or ALD film isn't made so, and its structure may differ.", "known_errors": "Against PySCF's r²SCAN with all electrons in 11 small molecules, the gradients at In, Ga and Zn were on average 10 to 12% too small with the usual potentials, and 2 to 4% with semicore ones, which free the next s and p shells. With either they were about 4% too small at O, and 3% too large at H. In four cells of amorphous InGaZnO₄, semicore potentials raised In's by 10%, Ga's by 9% and Zn's by 4%. No value here is corrected for that. In five defects' cells with the usual potentials, a cutoff of 600 eV or four k-points moved an element's in r²SCAN by under 1% on average. No larger cell was tried, and no second code has repeated a film.", "lab_check": "Against seven measured couplings of Zn, Ga and O in crystalline oxides and hydroxides, r²SCAN's median miss was 20%, which misses our bar of 15%, LAK's 20% and HSE06's 18%. r²SCAN's were 20 to 26% too small at three Ga, 43% at the one Zn, and up to 17% too large at three O. With semicore potentials, which we tried afterwards, its median miss was 18%. We found none at In or H, or in a film.", "series": "Quadrupole couplings: added H atoms in amorphous In–Ga–Zn oxide (In:Ga:Zn = 4:1:1)", "cell": {"name": "cell 3, site 84", "atoms_with_no_defect": "In48 Ga12 Zn12 O102", "side_Å": 13.18, "film's_density_g/cm³": 6.37}, "charge": "−1", "hydrogen_is": "a hydroxyl", "atoms_within_4_Å_of_the_defect_or_described_below,_by_their_numbers_in_this_cell,_xyz_in_Å": "H 174: 0.00 0.00 0.00; O 111: 0.72 -0.58 0.32; O 157: -1.58 0.61 0.57; In 47: -0.83 -0.70 2.10; Zn 64: -0.32 2.22 1.06; In 22: 1.78 -0.86 -1.51; O 164: 0.48 1.15 2.53; In 10: -2.62 -0.47 -1.01; O 84: -1.18 -1.38 -2.25; In 24: 2.41 0.83 1.41; O 80: -1.94 -2.14 0.42; O 104: 1.08 0.60 -2.75; O 124: 1.50 2.63 0.41; O 158: 3.11 0.58 -0.67; In 19: 1.88 2.21 -1.62; In 46: -0.58 -3.22 -0.80; O 129: 0.49 -2.34 2.56; O 94: 1.15 -2.79 -1.87; O 153: -2.39 1.42 -2.32; In 16: -0.87 0.58 -3.50; O 155: -0.02 3.11 -2.09; O 85: -1.97 3.14 0.78; Ga 48: -3.25 1.75 1.10; In 29: -1.47 -1.74 4.64", "about_this_form": ["Its H is bonded as at charge +1, and metals nearby trap the two further electrons. Except in Ga-rich films with no In, such forms nearly always lie over their site's form at +1 in HSE06, even with the Fermi level at the conduction edge.", "The film doesn't go back once this defect is undone, so its changes include a lasting rearrangement."], "nuclei": [{"nucleus": "²H of atom 174", "is": "a hydroxyl's H", "neighbours_(and_how_many_O_each_metal_has)": "nearest O at 0.980 and 1.79 Å; its O has In at 2.13 Å (5 O), In at 2.37 Å (5 O), In at 2.45 Å (6 O)", "C_Q_MHz": {"r²SCAN": 0.247, "LAK": 0.245, "HSE06": 0.249}, "η": {"r²SCAN": 0.06, "LAK": 0.06, "HSE06": 0.05}}, {"nucleus": "¹⁷O of atom 111", "is": "a hydroxyl's O", "neighbours_(and_how_many_O_each_metal_has)": "In at 2.13 Å (5 O), In at 2.37 Å (5 O), In at 2.45 Å (6 O); H at 0.980 Å", "from_the_defect_Å": 0.98, "in_the_perfect_film": "Zn at 2.06 Å (4 O), In at 2.12 Å (5 O), In at 2.28 Å (6 O), In at 2.34 Å (6 O)", "moved_from_there_Å": 1.38, "in_the_perfect_film_in_r²SCAN": {"C_Q_MHz": -2.01, "η": 0.98}, "C_Q_MHz": {"r²SCAN": -5.32, "LAK": -5.71, "HSE06": -5.25}, "η": {"r²SCAN": 0.65, "LAK": 0.55, "HSE06": 0.7}}, {"nucleus": "¹¹⁵In of atom 29", "is": "a metal with a share of the trapped electrons", "neighbours": "O at 2.13, 2.14, 2.18 and 2.49 Å; nearest metal In at 2.82 Å", "from_the_defect_Å": 5.17, "in_the_perfect_film": "O at 2.05, 2.08, 2.08, 2.10 and 2.47 Å; nearest metal Zn at 2.96 Å", "moved_from_there_Å": 0.4, "s_electrons_gained_in_r²SCAN": 0.12, "in_the_perfect_film_in_r²SCAN": {"C_Q_MHz": -251, "η": 0.86}, "C_Q_MHz": {"r²SCAN": -205, "LAK": -221, "HSE06": -221}, "η": {"r²SCAN": 0.95, "LAK": 0.89, "HSE06": 0.93}}, {"nucleus": "¹¹⁵In of atom 47", "is": "a metal with a share of the trapped electrons", "neighbours": "O at 2.15, 2.16, 2.30, 2.37 and 2.48 Å; nearest metal In at 2.82 Å", "from_the_defect_Å": 2.36, "in_the_perfect_film": "O at 2.06, 2.07, 2.12, 2.19 and 2.40 Å; nearest metal Zn at 2.98 Å", "moved_from_there_Å": 0.39, "s_electrons_gained_in_r²SCAN": 0.07, "in_the_perfect_film_in_r²SCAN": {"C_Q_MHz": -272, "η": 0.21}, "C_Q_MHz": {"r²SCAN": -281, "LAK": -283, "HSE06": -296}, "η": {"r²SCAN": 0.67, "LAK": 0.7, "HSE06": 0.68}}], "other_atoms_within_4_Å": {"columns": "the atom (and its neighbours), its distance from the defect in Å, C_Q in MHz in the perfect film in r²SCAN, the same here in r²SCAN, LAK and HSE06, and η here in r²SCAN", "rows": ["O 157 (In2GaZn, was In3Zn) 1.79 3.42 -1.46 -1.32 -1.61 0.49", "Zn 64 (4 O) 2.48 -22.3 32.1 32.6 32.7 0.78", "In 22 (5 O, was 6 O) 2.49 -255 -185 -184 -195 0.95", "O 164 (In3Zn) 2.82 2.73 2.06 1.93 2.20 0.34", "In 10 (6 O) 2.85 -206 -257 -254 -269 0.83", "O 84 (In3Ga) 2.89 -1.47 1.74 1.69 1.75 0.41", "In 24 (6 O) 2.91 -128 153 152 162 0.66", "O 80 (In4) 2.92 -2.95 -2.38 -2.24 -2.51 0.63", "O 104 (In3) 3.02 2.73 3.20 2.84 3.49 0.72", "O 124 (In3Zn) 3.05 -1.95 1.32 1.25 1.33 0.46", "O 158 (In4) 3.23 1.49 1.11 0.99 1.19 0.85", "In 19 (5 O) 3.32 -159 -129 -127 -136 0.82", "In 46 (5 O, was 4 O) 3.37 64 134 133 143 0.69", "O 129 (In2Ga) 3.51 5.28 5.66 5.26 5.92 0.22", "O 94 (In3Zn) 3.55 2.96 2.53 2.38 2.65 0.42", "O 153 (In4) 3.62 2.91 2.70 2.49 2.88 0.66", "In 16 (5 O) 3.65 209 250 246 260 0.55", "O 155 (In2Ga) 3.75 5.47 5.31 4.97 5.54 0.21", "O 85 (InGaZn) 3.79 4.77 4.33 4.14 4.44 0.49", "Ga 48 (5 O, was 4 O) 3.85 -9.1 7.5 7.4 7.6 0.97"]}, "run_times": ["r²SCAN ground state, with core levels and field gradients, in VASP, 2 runs (174 to 175 atoms): 561 to 1,186 s each on 16 vCPUs (AMD EPYC, Intel Xeon).", "LAK ground state, with core levels and field gradients, in VASP (175 atoms): 672 s on 16 vCPUs (AMD EPYC).", "HSE06 ground state, with core levels and field gradients, in VASP (175 atoms): 3,395 s on 16 vCPUs (Intel Xeon)."]}